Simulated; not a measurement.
{"formula": "Sc2Si2O7", "space_group": "Fd-3m", "property": "spin–orbit splittings at the band edges", "method": {"name": "r²SCAN with spin–orbit coupling", "program": "dft", "known_error": "In our tests on 11 semiconductors with no atom heavier than tellurium, r²SCAN's split-off energies were typically 5% under the measured ones (in Carrier and Wei, arXiv:cond-mat/0403409), while its gaps are usually too narrow, and its spin splittings have had only one test against measurement (Sakano et al., arXiv:1205.3005)."}, "notes": ["The bands, and so the gap, were made self-consistent with spin–orbit coupling, with no atom moved.", "The crystal has an inversion, which with time reversal keeps every level twofold, so no band's spins are split.", "Coordinates of k are in the reciprocal axes of the conventional cell.", "The remaining notes are on the crystal's structure and ground state.", "The measured crystal that matches it was made under high pressure, and may be only metastable at normal pressure.", "A real form can lie above another if it is made at high pressure or temperature. DFT can also misrank two forms, as r²SCAN puts rutile above anatase, and hcp Co above bcc.", "The gap in r²SCAN is typically 20 to 30% too narrow, by our tests."], "caution": "The crystal's structure or ground state is in some doubt; see the notes after the results.", "values": {"r²SCAN_gap_without_the_coupling_eV": 4.32, "r²SCAN_gap_with_the_coupling_eV": 4.32, "valence_top_at": "near k = (0.69, 0.69, 0)", "conduction_bottom_at": "near k = (0.75, 0, 0)", "valence_spin_splitting_meV": 0, "valence_spin_splitting_coefficient_α_eV_Å": 0, "conduction_spin_splitting_meV": 0, "conduction_spin_splitting_coefficient_α_eV_Å": 0}, "structure": {"origin_choice": 2, "cell": {"a": 9.286}, "sites": [["Sc", "16c", 0, 0, 0], ["Si", "16d", 0.5, 0.5, 0.5], ["O", "8a", 0.125, 0.125, 0.125], ["O", "48f", 0.4261, 0.125, 0.125]], "relaxed_in": "r²SCAN", "starting_structure": "a measured one from the Crystallography Open Database"}, "ground_state": {"method": "r²SCAN", "program": "dft", "energy_above_hull_meV_per_atom": 68, "magnetic_order": "none"}, "notes_on_the_results": {"notes": ["Without the coupling, neither edge is a threefold level that lies clear of the other bands, so no split-off energy is given.", "The remaining notes are on the crystal's structure and ground state.", "The crystal lies 68 meV per atom above another structure of this formula, a measured one (COD 1528085) in space group C2/m."]}, "run_times": {"this_property": ["r²SCAN+SOC single point with band energies (22 atoms, 4×4×4 k-mesh, with a search for the band edges): 2.3 min on 16 vCPUs (AMD EPYC)."]}}